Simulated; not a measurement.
{"formula": "CaMgTi2O6", "space_group": "C2/c", "property": "refractive index and optical absorption", "method": {"name": "r²SCAN by independent particles, moved to HSE06's gap, without excitons, local fields, phonons or spin–orbit coupling", "program": "dft", "known_error": "In our tests on 54 crystals with direct gaps over 1.2 eV, it missed the refractive index measured below the gap by 3% on average, while Abbe numbers were about a quarter too high, and absorption near the edge was often only half the measured."}, "notes": ["The onsets share the error of HSE06's gap. In our tests on 35 oxides of early transition metals to which it gave over 4 eV, HSE06's gap was always wider than the measured one, mostly an edge of absorption, by 1.0 eV on average.", "Coordinates of k are in the reciprocal axes of the conventional cell.", "The remaining notes are on the crystal's structure and ground state.", "In a wide-gap oxide of Ti, V, Nb, Ta, Mo or W, the gap in r²SCAN is typically 0 to 15% below the measured edge of absorption, by our tests."], "values": {"refractive_index_at_long_wavelengths": 1.87, "electronic_permittivity": 3.48, "refractive_index_at_589_nm": 1.9, "refractive_index_at_589_nm_by_polarisation": {"at 21° from c": 1.88, "at 46° from a": 1.91, "along b": 1.92}, "birefringence_at_long_wavelengths": 0.044, "birefringence_at_589_nm": 0.046, "abbe_number": 33, "onset_of_direct_absorption_at_1_per_μm_eV": 5.47, "onset_above_band_gap_eV": 0.06, "onset_of_direct_absorption_at_10_per_μm_eV": 5.54, "direct_absorption_at_589_nm_per_μm": 0, "efficiency_of_an_ideal_solar_cell_0.5_μm_thick_by_direct_absorption_percent": 0.0}, "structure": {"cell": {"a": 9.276, "b": 10.611, "c": 6.157, "beta": 114.93}, "sites": [["Ca", "4e", 0, 0.103, 0.25], ["Mg", "4e", 0, 0.8011, 0.25], ["Ti", "8f", 0.1515, 0.4192, 0.1875], ["O", "8f", 0.1039, 0.2624, 0.0785], ["O", "8f", 0.1171, 0.4524, 0.4616], ["O", "8f", 0.1324, 0.0757, 0.6753]], "relaxed_in": "r²SCAN", "starting_structure": "a calculated one from the Alexandria database"}, "ground_state": {"method": "r²SCAN", "program": "dft", "energy_above_hull_meV_per_atom": 91, "magnetic_order": "none"}, "notes_on_the_results": {"notes": ["Every transition is moved up by 1.24 eV, which makes the least direct gap 5.47 eV, as in HSE06. The band gap in HSE06 is 5.41 eV, and without phonons nothing is absorbed between the two.", "The transition across r²SCAN's least direct gap, at a point near k = (0.11, 0, 0.14), is forbidden or nearly so: its Kane energy 2|p|²/m is under 0.01 eV. The first transition at that point whose mean Kane energy is 1 eV or more lies 1.08 eV higher. But absorption is strong just above that gap, so the transition across the least direct gap doesn't describe the edge.", "Some polarisation reaches 1 per μm at 5.47 eV, and at 5.56 eV all of them do, a spread of 0.08 eV. The first polarisation lies at 4° from c and the last nearly perpendicular to the bc plane, 85° apart.", "Up to 12 eV, the mean ε₂, smoothed by 0.1 eV, has peaks of 4.1 at 6.5 eV, 4.1 at 7.2 eV and 5.4 at 9.1 eV."]}, "run_times": {"this_property": ["HSE06 single point with band energies (20 atoms, 3×3×3 k-mesh, bands at 11 k-points): 22 s on 16 vCPUs (AMD EPYC).", "r²SCAN single point with independent-particle optics (20 atoms, 60 k-points, 30-point k-mesh for the optics, 170 bands, k·p interpolation between the k-points): 51 s on 4 vCPUs (AMD EPYC).", "r²SCAN single point with independent-particle optics (20 atoms, 60 k-points, 1 k-point for the optics, 65 empty bands): 31 s on 4 vCPUs (AMD EPYC).", "Together these used 11 vCPU-minutes."]}}